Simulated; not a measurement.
{"formula": "Ca2La3Pt2", "space_group": "C2/m", "property": "orbital make-up of the electronic states", "method": {"name": "r²SCAN, with Löwdin's projections of the states", "program": "our DFT code", "known_error": "In our tests on 61 crystals, our DFT code and VASP agreed within 0.05 eV on a centre and 1 point on a share nine times in ten, but another choice of orbitals often changes a share by 10 to 60% of itself, and typically moves a centre by 0.1 eV, or by 0.3 for an early metal's d and 0.7 for a metal's p."}, "notes": ["Our DFT code projects the states on free atoms' orbitals, made orthogonal by Löwdin's method, and our own script averages over energy, so counts and shares are approximate.", "A shell's centre is the mean energy of the middle 80% of its filled states, over all its element's atoms, and its marks are the means around their 10% and 90% points. Its count includes its share of the bonds, so a formally empty shell has one too.", "Energies are from the Fermi level, and states are counted down to −12 eV, or −17 for La 5d. A shell may have gaps between its marks, so its centre is a mean and needn't be a level. Weight in a distant band can pull a mark far out, and the centre too.", "Densities of states are of both spins, and are converged to about 5%, except beside narrow peaks and in dips. Those at the Fermi level are averaged over about 0.1 eV, so beside a steep edge they take in its tail.", "The rest of the states lies in shells that aren't named, such as most elements' outer s, or in no orbital, as between the atoms. Most metals' empty p shells aren't projected on, so their neighbours' counts and shares take in part of that weight.", "The empty d shell of Ca is projected on for the shares, and not for the counts.", "The d shells of Ca and La are wide enough to take in part of the neighbours' states, so their weight in the filled states and at the Fermi level can be too high.", "The f shell of La is empty in the free atom, so its count is mixed in from other states, and its weight in the filled states and at the Fermi level depends much on the projection.", "These states are calculated without spin–orbit coupling, which would split Pt 5d."], "structure": {"cell": {"a": 13.335, "b": 3.972, "c": 9.63, "beta": 119.1}, "sites": [["Ca", "4i", 0.3206, 0, 0.1918], ["La", "2a", 0, 0, 0], ["La", "4i", 0.117, 0, 0.4338], ["Pt", "4i", 0.3305, 0, 0.7484]], "relaxed_in": "r²SCAN", "starting_structure": "a calculated one from the Alexandria database"}, "values": {"filled_shells": {"La 5d": {"electrons_per_atom": 2.3, "centre_eV": -1.83, "lower_mark_eV": -4.1, "upper_mark_eV": -0.2}, "La 4f": {"electrons_per_atom": 0.1, "centre_eV": -2.35, "lower_mark_eV": -3.9, "upper_mark_eV": -0.2}, "Pt 5d": {"electrons_per_atom": 9.0, "centre_eV": -3.56, "lower_mark_eV": -4.0, "upper_mark_eV": -3.1}}, "states_at_the_fermi_level_per_eV_per_atom": 0.7, "mean_states_per_eV_per_atom_in_ranges_from_the_fermi_level": {"−1.5 to 0 eV": 0.67, "−0.3 to 0 eV": 0.82, "0 to 0.3 eV": 0.84, "0 to 1.5 eV": 1.26}, "shares_at_the_fermi_level_percent": {"La 5d": 57, "Ca 3d": 14, "La 4f": 5, "Pt 5d": 4, "the rest": 20}, "states_at_the_fermi_level_per_eV_per_atom_of_its_element": {"Ca 3d": 0.35, "La 5d": 0.93, "La 4f": 0.081, "Pt 5d": 0.086}}, "ground_state": {"method": "r²SCAN", "program": "our DFT code", "energy_above_hull_meV_per_atom": 34, "magnetic_order": "none"}, "notes_on_the_results": {"notes": ["Within 1.5 eV of the Fermi level the density of states, per eV and atom and averaged over about 0.1 eV, is highest (1.82) at the upper end of that range. Within 1.5 eV of the Fermi level it is lowest (0.40) at −1.15 eV."]}, "run_times": {"this_property": ["Our DFT code, r²SCAN single point with density of states, 2 runs (7 atoms, 10×10×10 k-mesh, 18×18×18 k-mesh for the density of states): 1.9 to 2.1 min each on 16 vCPUs (AMD EPYC).", "Of these, the runs added for the analysis of the shells (methods run: r²SCAN) used 33 vCPU-minutes.", "Of these, the runs added for the analysis of the Fermi level (methods run: r²SCAN) used 31 vCPU-minutes.", "A calculation may also rest on runs that weren't added for it."]}}